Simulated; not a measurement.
{"formula": "FeIr2", "space_group": "C2/m", "property": "magnetocrystalline anisotropy and orbital moments", "method": {"name": "r²SCAN with spin–orbit coupling, in the projected form, by second variation, summed by tetrahedra", "program": "dft", "known_error": "On 20 ferromagnetic metals in our tests, given their measured structures and orders, it had the measured easy direction for 16 and the anisotropy constant within a factor of two for 10, but another order can reverse its sign. r²SCAN has no unique form for spins that can tilt. On 60 random magnets with small cells, in the DFT code but with smearing, older PAW data and coarser k-meshes, the spin–orbit part in its multicollinear form, which we trust less, differed from the projected form's by a median of 21%, and had the other sign for 6. In the projected form, second variation came within 10% of self-consistent runs for 56 of the 58 of those that had both."}, "notes": ["With so heavy an element, second variation can be a third off a self-consistent result.", "The anisotropy is for 0 K, and includes the dipolar energy. We haven't tested the orbital moments against measurements.", "An element's sites are numbered as they come in the structure.", "The remaining notes are on the crystal's structure and ground state.", "r²SCAN puts the magnetic metals Cr, Fe and Co too low in energy beside many of their compounds, so one that has been made can seem unstable, most of all where that element is among its competing phases.", "r²SCAN can give a metal moments that are too large, or that the real one lacks, and can choose the wrong order."], "structure": {"cell": {"a": 8.562, "b": 3.795, "c": 5.35, "beta": 110.37}, "sites": [["Fe", "4i", 0.1642, 0, 0.082], ["Ir", "4i", 0.1698, 0, 0.5889], ["Ir", "4i", 0.4946, 0, 0.2444]], "relaxed_in": "r²SCAN", "starting_structure": "a calculated one from the Alexandria database"}, "values": {"anisotropy_constant_MJ_per_m3": 0.99, "anisotropy_energy_meV_per_magnetic_atom": 0.25, "easy_axis": "[1 0 −0.14]", "hard_axis": "[0.26 0 1]", "direction_is_clear_of_the_k_point_error": true, "orbital_moments_μB": {"spins along [1 0 −0.14]": {"Fe": 0.092, "Ir2": 0.054}, "spins along b": {"Fe": 0.089, "Ir2": 0.017}}}, "ground_state": {"method": "r²SCAN", "program": "dft", "energy_above_hull_meV_per_atom": 65, "magnetic_order": "antiferromagnetic"}, "notes_on_the_results": {"notes": ["In the calculated order, spins are parallel out to 2.64 Å, and opposed in all of the Fe–Fe pairs at 2.72 Å and in none at 3.80 Å. The real crystal's pattern can be another.", "Spin–orbit coupling is added to the collinear state by second variation. In r²SCAN the spin moments within atomic spheres are Fe ±3.09 μB.", "The easiest direction is [1 0 −0.14]. Spins along b cost 0.252 meV per magnetic atom more, and along [0.26 0 1], the hardest, 2.981. The barrier between the first two is K = 0.99 MJ/m³, to within about 0.11 from the k-points and how they are summed.", "In meV per magnetic atom, the energy along b less that along [1 0 −0.14] is made of +0.298 from spin–orbit coupling in second variation with smearing, −0.038 from removing the smearing and −0.008 from the dipolar fields between the atoms (without a sample's shape). Half the change in each element's spin–orbit energy is Fe −0.015, Ir +0.663. That splits what two elements cause together equally between them, and would add up to the first part if second order were exact. Here the shares add up to +0.648, which is far from it, so they are at best a rough guide to which element causes the anisotropy.", "Orbital moments are means over a site's atoms, projected on orthogonalised (Löwdin) atomic orbitals, in second variation, and positive where parallel to the atom's spin.", "The dipolar part is summed over the spin density of the run without spin–orbit coupling. It leaves out each atom's field on itself, taking an atom to be all the points that lie nearest to it. With touching spheres as the atoms, it would be −0.009 meV per magnetic atom, in place of −0.008.", "In its projected form, r²SCAN sees the spin density only along the direction that is being tested, so a tilt of the spins away from that direction has no exchange field.", "The finest k-mesh has 6,480 points. The directions' energies are summed on it by tetrahedra, which have no smearing but converge more slowly with the k-mesh. The density, the spin and orbital moments and the elements' shares have a Gaussian smearing of 0.1 eV. The PAW data and the cutoff, of 627 eV, are the defaults of the DFT code.", "The remaining notes are on the crystal's structure and ground state.", "Another structure of this formula, one from Alexandria in space group C2/m too but with its atoms arranged differently, lies 15 meV per atom below the crystal."]}, "run_times": {"this_property": ["r²SCAN single point (12 atoms, 240 k-points, spin-polarised): 18 s on 8 vCPUs (Intel Xeon).", "NumPy and SciPy, dipolar sum over the spin density: 4 s on 8 vCPUs (Intel Xeon).", "r²SCAN single point with force-theorem magnetic anisotropy, continued from the converged state, 2 runs (12 atoms, 240 k-points, spin-polarised): 6.1 min (1,920-point k-mesh for the non-self-consistent bands) and 11 min (6,480-point k-mesh for the non-self-consistent bands) on 8 vCPUs (Intel Xeon).", "Together these used 2.3 vCPU-hours."]}}